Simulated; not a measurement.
{"material": "amorphous Al₀.₅Ba₀.₅O₀.₇₆N₀.₃₃ on GaN", "family": "amorphous insulators on GaN and silicon carbide", "design": {"channel": "GaN", "host": "Ba", "guest": "Al", "share": 0.5, "nitrogen": 0.3}, "what": "one periodic stack of amorphous Al₀.₅Ba₀.₅O₀.₇₆N₀.₃₃ and GaN(0001), with two interfaces", "formula": "Al28Ba28Ga120H18N140O49", "method": "Quenched from the melt with the learned potential PET-MAD, and partly relaxed in r²SCAN with the channel's inner planes held. The barriers use this stack's line-up, HSE06 edges for the channel, and dielectric-dependent PBE0 edges for the vibrating glass. The channel is two mirrored halves, whose backs are capped with hydrogen and face each other across a gap.", "check_against_measurements": {"summary": "Barriers for holes were compared with 18 photoemission values from three groups, mostly of simple oxides on GaN. A change of insulator within one group's values was 0.63 eV off, against 1.03 eV for predicting no change, but among the metal oxides alone it was hardly better than predicting no change. Barriers for electrons failed the same check (1.6 eV off, no better than no change), and oxynitrides, the interface's own dipole and the other properties are unchecked.", "properties": {"barrier for holes": {"bar": "missed, with an error in a change of 0.63 eV, where 0.5 was allowed and predicting no change gives 1.03", "least_change_taken_as_resolved": "0.65 eV"}}, "failed": {"barrier for electrons": "an error in a change of 1.63 eV, against a bar of 0.50 and 1.60 for predicting no change"}}, "known_limit": "Against 12 measured cases on GaN and SiC, ten of this method's conduction edges were within about 0.8 eV, as often high as low. MgO's was about 3 eV too low, and that of an oxide of Al and Ti 1.5 eV too high. So a change in the barrier for electrons between insulators was no better than predicting none.", "caveats": ["By our own rule, a cell is partly crystallised if its cations' strongest Bragg peak is over half a perfect crystal's. Glassy ones have 0.15 to 0.4 of it, and some lie between.", "The hybrid's gaps of these glasses can miss those of real films by about 2 eV either way. Silica's is 9.9 eV against a measured 8.9 (Afanas'ev and Stesmans, 2000), and MgO's barriers on GaN are 2.3 eV for holes and 0.1 for electrons, against a measured 1.2 and 2.8 (Supardan and colleagues, 2019)."], "against_photoemission": "This very pair wasn't compared. In the check's Al₂O₃ on GaN, the insulator's conduction edge over the channel's valence edge is 0.13 eV above the median of 3 series of measurements (whose values span 0.8 eV), and the barrier for holes is within 0.1 eV of the median of 2 series of measurements (whose values span 0.8 eV). In the check's Al₀.₆₄Ti₀.₃₆O₁.₆₈ on GaN, the insulator's conduction edge over the channel's valence edge is 1.55 eV above one group's measured value, and the barrier for holes is 0.66 eV above one group's measured value. Nitrogen moves the valence edge, and this design may miss by another amount.", "quench_ps": 13.8, "partly_crystallised": false, "strongest_bragg_peak_of_the_cations": 0.195, "barriers_ev": {"electrons": 1.15, "holes": -0.917}, "r2scan_gap_at_one_k_point_ev": 0.109, "largest_force_left_ev_angstrom": 0.1, "structure_from_learned_potential": {"lattice_angstrom": [[9.567, 5.524, 0.0], [-9.567, 5.524, 0.0], [0.0, 0.0, 52.498]], "sites_fractional": [["Ga", 0.9973, 0.4965, 0.5356], ["Ga", 0.175, 0.841, 0.533], ["Ga", 0.0093, 0.0268, 0.5337], ["Ga", 0.1574, 0.3177, 0.5332], ["Ga", 0.3271, 0.6691, 0.525], ["Ga", 0.3361, 0.1751, 0.5363], ["Ga", 0.5078, 0.5048, 0.5354], ["Ga", 0.6604, 0.8282, 0.5364], ["Ga", 0.5024, 0.0064, 0.5359], ["Ga", 0.6691, 0.3405, 0.5354], ["Ga", 0.8519, 0.678, 0.5395], ["Ga", 0.8329, 0.1686, 0.5357], ["N", 0.1581, 0.6641, 0.5202], ["N", 0.3403, 0.0098, 0.5226], ["N", 0.1782, 0.1706, 0.5189], ["N", 0.3306, 0.4991, 0.5245], ["N", 0.4982, 0.8365, 0.5222], ["N", 0.5032, 0.3384, 0.5223], ["N", 0.6764, 0.6705, 0.524], ["N", 0.827, 0.9989, 0.5237], ["N", 0.6696, 0.1717, 0.5229], ["N", 0.8367, 0.506, 0.523], ["N", 0.0076, 0.8497, 0.5242], ["N", 0.9973, 0.3331, 0.5218], ["Ga", 0.1621, 0.6657, 0.4833], ["Ga", 0.3349, 0.0026, 0.4854], ["Ga", 0.1684, 0.1661, 0.4833], ["Ga", 0.3334, 0.4966, 0.4846], ["Ga", 0.5034, 0.8374, 0.4843], ["Ga", 0.5002, 0.3329, 0.4854], ["Ga", 0.6695, 0.6672, 0.4863], ["Ga", 0.8325, 0.0001, 0.4856], ["Ga", 0.6676, 0.1682, 0.4856], ["Ga", 0.8332, 0.501, 0.4859], ["Ga", 0.9995, 0.8349, 0.486], ["Ga", 0.9988, 0.3334, 0.4849], ["N", 0.0, 0.5, 0.4728], ["N", 0.1667, 0.8333, 0.4728], ["N", 0.0, 0.0, 0.4728], ["N", 0.1667, 0.3333, 0.4728], ["N", 0.3333, 0.6667, 0.4728], ["N", 0.3333, 0.1667, 0.4728], ["N", 0.5, 0.5, 0.4728], ["N", 0.6667, 0.8333, 0.4728], ["N", 0.5, 0.0, 0.4728], ["N", 0.6667, 0.3333, 0.4728], ["N", 0.8333, 0.6667, 0.4728], ["N", 0.8333, 0.1667, 0.4728], ["Ga", 0.0, 0.5, 0.4355], ["Ga", 0.1667, 0.8333, 0.4355], ["Ga", 0.0, 0.0, 0.4355], ["Ga", 0.1667, 0.3333, 0.4355], ["Ga", 0.3333, 0.6667, 0.4355], ["Ga", 0.3333, 0.1667, 0.4355], ["Ga", 0.5, 0.5, 0.4355], ["Ga", 0.6667, 0.8333, 0.4355], ["Ga", 0.5, 0.0, 0.4355], ["Ga", 0.6667, 0.3333, 0.4355], ["Ga", 0.8333, 0.6667, 0.4355], ["Ga", 0.8333, 0.1667, 0.4355], ["N", 0.1667, 0.6667, 0.4233], ["N", 0.3333, 1.0, 0.4233], ["N", 0.1667, 0.1667, 0.4233], ["N", 0.3333, 0.5, 0.4233], ["N", 0.5, 0.8333, 0.4233], ["N", 0.5, 0.3333, 0.4233], ["N", 0.6667, 0.6667, 0.4233], ["N", 0.8333, 1.0, 0.4233], ["N", 0.6667, 0.1667, 0.4233], ["N", 0.8333, 0.5, 0.4233], ["N", 0.0, 0.8333, 0.4233], ["N", 1.0, 0.3333, 0.4233], ["Ga", 0.1667, 0.6667, 0.386], ["Ga", 0.3333, 1.0, 0.386], ["Ga", 0.1667, 0.1667, 0.386], ["Ga", 0.3333, 0.5, 0.386], ["Ga", 0.5, 0.8333, 0.386], ["Ga", 0.5, 0.3333, 0.386], ["Ga", 0.6667, 0.6667, 0.386], ["Ga", 0.8333, 1.0, 0.386], ["Ga", 0.6667, 0.1667, 0.386], ["Ga", 0.8333, 0.5, 0.386], ["Ga", 0.0, 0.8333, 0.386], ["Ga", 1.0, 0.3333, 0.386], ["N", 0.0, 0.5, 0.3738], ["N", 0.1667, 0.8333, 0.3738], ["N", 0.0, 0.0, 0.3738], ["N", 0.1667, 0.3333, 0.3738], ["N", 0.3333, 0.6667, 0.3738], ["N", 0.3333, 0.1667, 0.3738], ["N", 0.5, 0.5, 0.3738], ["N", 0.6667, 0.8333, 0.3738], ["N", 0.5, 0.0, 0.3738], ["N", 0.6667, 0.3333, 0.3738], ["N", 0.8333, 0.6667, 0.3738], ["N", 0.8333, 0.1667, 0.3738], ["Ga", 0.0, 0.5, 0.3366], ["Ga", 0.1667, 0.8333, 0.3366], ["Ga", 0.0, 0.0, 0.3366], ["Ga", 0.1667, 0.3333, 0.3366], ["Ga", 0.3333, 0.6667, 0.3366], ["Ga", 0.3333, 0.1667, 0.3366], ["Ga", 0.5, 0.5, 0.3366], ["Ga", 0.6667, 0.8333, 0.3366], ["Ga", 0.5, 0.0, 0.3366], ["Ga", 0.6667, 0.3333, 0.3366], ["Ga", 0.8333, 0.6667, 0.3366], ["Ga", 0.8333, 0.1667, 0.3366], ["N", 0.1667, 0.6667, 0.3244], ["N", 0.3333, 1.0, 0.3244], ["N", 0.1667, 0.1667, 0.3244], ["N", 0.3333, 0.5, 0.3244], ["N", 0.5, 0.8333, 0.3244], ["N", 0.5, 0.3333, 0.3244], ["N", 0.6667, 0.6667, 0.3244], ["N", 0.8333, 1.0, 0.3244], ["N", 0.6667, 0.1667, 0.3244], ["N", 0.8333, 0.5, 0.3244], ["N", 0.0, 0.8333, 0.3244], ["N", 1.0, 0.3333, 0.3244], ["H", 0.3333, 1.0, 0.3049], ["H", 0.1667, 0.1667, 0.3049], ["H", 0.3333, 0.5, 0.3049], ["H", 0.5, 0.8333, 0.3049], ["H", 0.6667, 0.6667, 0.3049], ["H", 0.6667, 0.1667, 0.3049], ["H", 0.8333, 0.5, 0.3049], ["H", 0.0, 0.8333, 0.3049], ["H", 1.0, 0.3333, 0.3049], ["Ga", 0.998, 0.4992, 0.998], ["Ga", 0.172, 0.8378, 0.9974], ["Ga", 0.9951, 0.9952, 0.9985], ["Ga", 0.1722, 0.3403, 0.9988], ["Ga", 0.332, 0.6678, 0.0], ["Ga", 0.3314, 0.1683, 0.0091], ["Ga", 0.5023, 0.5059, 0.998], ["Ga", 0.6692, 0.8398, 0.9991], ["Ga", 0.5048, 0.0024, 0.0068], ["Ga", 0.6663, 0.3344, 0.0006], ["Ga", 0.8377, 0.6727, 0.0083], ["Ga", 0.8383, 0.1693, 0.9968], ["N", 0.1633, 0.6684, 0.0108], ["N", 0.3358, 0.0017, 0.0132], ["N", 0.1627, 0.1663, 0.0117], ["N", 0.3369, 0.5039, 0.0129], ["N", 0.4993, 0.8334, 0.0128], ["N", 0.5008, 0.3363, 0.0126], ["N", 0.6691, 0.6726, 0.0123], ["N", 0.8339, 0.0048, 0.0125], ["N", 0.6713, 0.1702, 0.0124], ["N", 0.8326, 0.5009, 0.0126], ["N", 0.0091, 0.8367, 0.0129], ["N", 0.0024, 0.3359, 0.0111], ["Ga", 0.1657, 0.6662, 0.0485], ["Ga", 0.3322, 0.9976, 0.0513], ["Ga", 0.1624, 0.167, 0.05], ["Ga", 0.3333, 0.5, 0.0493], ["Ga", 0.4998, 0.8309, 0.0502], ["Ga", 0.5029, 0.337, 0.0503], ["Ga", 0.6645, 0.6675, 0.0501], ["Ga", 0.8331, 0.0011, 0.0489], ["Ga", 0.6701, 0.1685, 0.05], ["Ga", 0.8345, 0.4986, 0.0503], ["Ga", 0.0038, 0.8366, 0.0502], ["Ga", 0.0001, 0.3333, 0.0485], ["N", 0.0, 0.5, 0.0617], ["N", 0.1667, 0.8333, 0.0617], ["N", 0.0, 0.0, 0.0617], ["N", 0.1667, 0.3333, 0.0617], ["N", 0.3333, 0.6667, 0.0617], ["N", 0.3333, 0.1667, 0.0617], ["N", 0.5, 0.5, 0.0617], ["N", 0.6667, 0.8333, 0.0617], ["N", 0.5, 0.0, 0.0617], ["N", 0.6667, 0.3333, 0.0617], ["N", 0.8333, 0.6667, 0.0617], ["N", 0.8333, 0.1667, 0.0617], ["Ga", 0.0, 0.5, 0.0989], ["Ga", 0.1667, 0.8333, 0.0989], ["Ga", 0.0, 0.0, 0.0989], ["Ga", 0.1667, 0.3333, 0.0989], ["Ga", 0.3333, 0.6667, 0.0989], ["Ga", 0.3333, 0.1667, 0.0989], ["Ga", 0.5, 0.5, 0.0989], ["Ga", 0.6667, 0.8333, 0.0989], ["Ga", 0.5, 0.0, 0.0989], ["Ga", 0.6667, 0.3333, 0.0989], ["Ga", 0.8333, 0.6667, 0.0989], ["Ga", 0.8333, 0.1667, 0.0989], ["N", 0.1667, 0.6667, 0.1111], ["N", 0.3333, 1.0, 0.1111], ["N", 0.1667, 0.1667, 0.1111], ["N", 0.3333, 0.5, 0.1111], ["N", 0.5, 0.8333, 0.1111], ["N", 0.5, 0.3333, 0.1111], ["N", 0.6667, 0.6667, 0.1111], ["N", 0.8333, 1.0, 0.1111], ["N", 0.6667, 0.1667, 0.1111], ["N", 0.8333, 0.5, 0.1111], ["N", 0.0, 0.8333, 0.1111], ["N", 1.0, 0.3333, 0.1111], ["Ga", 0.1667, 0.6667, 0.1484], ["Ga", 0.3333, 1.0, 0.1484], ["Ga", 0.1667, 0.1667, 0.1484], ["Ga", 0.3333, 0.5, 0.1484], ["Ga", 0.5, 0.8333, 0.1484], ["Ga", 0.5, 0.3333, 0.1484], ["Ga", 0.6667, 0.6667, 0.1484], ["Ga", 0.8333, 1.0, 0.1484], ["Ga", 0.6667, 0.1667, 0.1484], ["Ga", 0.8333, 0.5, 0.1484], ["Ga", 0.0, 0.8333, 0.1484], ["Ga", 1.0, 0.3333, 0.1484], ["N", 0.0, 0.5, 0.1606], ["N", 0.1667, 0.8333, 0.1606], ["N", 0.0, 0.0, 0.1606], ["N", 0.1667, 0.3333, 0.1606], ["N", 0.3333, 0.6667, 0.1606], ["N", 0.3333, 0.1667, 0.1606], ["N", 0.5, 0.5, 0.1606], ["N", 0.6667, 0.8333, 0.1606], ["N", 0.5, 0.0, 0.1606], ["N", 0.6667, 0.3333, 0.1606], ["N", 0.8333, 0.6667, 0.1606], ["N", 0.8333, 0.1667, 0.1606], ["Ga", 0.0, 0.5, 0.1979], ["Ga", 0.1667, 0.8333, 0.1979], ["Ga", 0.0, 0.0, 0.1979], ["Ga", 0.1667, 0.3333, 0.1979], ["Ga", 0.3333, 0.6667, 0.1979], ["Ga", 0.3333, 0.1667, 0.1979], ["Ga", 0.5, 0.5, 0.1979], ["Ga", 0.6667, 0.8333, 0.1979], ["Ga", 0.5, 0.0, 0.1979], ["Ga", 0.6667, 0.3333, 0.1979], ["Ga", 0.8333, 0.6667, 0.1979], ["Ga", 0.8333, 0.1667, 0.1979], ["N", 0.1667, 0.6667, 0.2101], ["N", 0.3333, 1.0, 0.2101], ["N", 0.1667, 0.1667, 0.2101], ["N", 0.3333, 0.5, 0.2101], ["N", 0.5, 0.8333, 0.2101], ["N", 0.5, 0.3333, 0.2101], ["N", 0.6667, 0.6667, 0.2101], ["N", 0.8333, 1.0, 0.2101], ["N", 0.6667, 0.1667, 0.2101], ["N", 0.8333, 0.5, 0.2101], ["N", 0.0, 0.8333, 0.2101], ["N", 1.0, 0.3333, 0.2101], ["H", 0.3333, 1.0, 0.2295], ["H", 0.1667, 0.1667, 0.2295], ["H", 0.3333, 0.5, 0.2295], ["H", 0.5, 0.8333, 0.2295], ["H", 0.6667, 0.6667, 0.2295], ["H", 0.6667, 0.1667, 0.2295], ["H", 0.8333, 0.5, 0.2295], ["H", 0.0, 0.8333, 0.2295], ["H", 1.0, 0.3333, 0.2295], ["N", 0.8224, 0.4907, 0.6207], ["Ba", 0.3902, 0.6337, 0.5866], ["N", 0.9745, 0.0367, 0.8032], ["O", 0.3172, 0.8924, 0.9132], ["N", 0.4187, 0.4125, 0.6889], ["Ba", 0.9145, 0.6535, 0.8689], ["Ba", 0.5082, 0.046, 0.866], ["Al", 0.6429, 0.3694, 0.8942], ["O", 0.7832, 0.877, 0.6406], ["O", 0.4968, 0.3448, 0.6173], ["O", 0.3981, 0.3713, 0.7673], ["N", 0.8617, 0.9731, 0.9186], ["Al", 0.0667, 0.3546, 0.8654], ["Ba", 0.7582, 0.618, 0.9435], ["N", 0.4553, 0.7138, 0.6908], ["Ba", 0.0793, 0.2644, 0.9226], ["O", 0.6166, 0.8441, 0.7406], ["Al", 0.4971, 0.8373, 0.7171], ["O", 0.9101, 0.3865, 0.6848], ["O", 0.6219, 0.1759, 0.6184], ["O", 0.3397, 0.5534, 0.9216], ["O", 0.1142, 0.8752, 0.7175], ["Ba", 0.2623, 0.2599, 0.6437], ["O", 0.5259, 0.0323, 0.5707], ["Ba", 0.8785, 0.059, 0.6716], ["O", 0.9649, 0.7862, 0.8298], ["N", 0.3287, 0.2023, 0.572], ["O", 0.665, 0.3242, 0.9659], ["Ba", 0.3775, 0.1044, 0.7971], ["O", 0.0267, 0.4761, 0.8845], ["Al", 0.2871, 0.4411, 0.7628], ["Al", 0.8207, 0.9998, 0.9523], ["Al", 0.2614, 0.9063, 0.741], ["N", 0.6292, 0.3104, 0.7111], ["Al", 0.3855, 0.539, 0.7027], ["O", 0.1542, 0.7122, 0.612], ["N", 0.2317, 0.3566, 0.8703], ["Al", 0.7747, 0.4232, 0.6885], ["Ba", 0.3249, 0.9992, 0.5992], ["O", 0.6433, 0.3782, 0.6629], ["Ba", 0.5174, 0.853, 0.9262], ["O", 0.117, 0.2905, 0.7674], ["Al", 0.8259, 0.4956, 0.5858], ["Ba", 0.099, 0.5875, 0.7146], ["Al", 0.359, 0.5259, 0.9539], ["O", 0.1054, 0.068, 0.6789], ["Al", 0.9933, 0.9392, 0.9326], ["O", 0.9166, 0.045, 0.745], ["O", 0.5069, 0.0058, 0.8183], ["Ba", 0.4626, 0.5562, 0.8823], ["Al", 0.8482, 0.3251, 0.8871], ["O", 0.8265, 0.7484, 0.7426], ["Al", 0.0101, 0.3135, 0.5803], ["O", 0.2042, 0.0695, 0.8334], ["Al", 0.7865, 0.8811, 0.734], ["Ba", 0.4457, 0.817, 0.7816], ["O", 0.0314, 0.3561, 0.8328], ["Al", 0.4984, 0.1214, 0.712], ["Ba", 0.794, 0.1144, 0.8279], ["O", 0.5713, 0.0132, 0.7056], ["O", 0.645, 0.9255, 0.8804], ["O", 0.6885, 0.5452, 0.8986], ["Al", 0.1956, 0.9774, 0.6843], ["Ba", 0.2226, 0.3106, 0.8176], ["O", 0.1152, 0.0515, 0.6095], ["O", 0.2234, 0.8819, 0.9644], ["Ba", 0.0293, 0.4758, 0.6359], ["Al", 0.5006, 0.3069, 0.6859], ["N", 0.0493, 0.1834, 0.5612], ["Al", 0.66, 0.1839, 0.5849], ["O", 0.9541, 0.4787, 0.9636], ["O", 0.1777, 0.062, 0.9287], ["O", 0.8453, 0.1955, 0.7816], ["O", 0.1763, 0.841, 0.6653], ["Ba", 0.8329, 0.9606, 0.5946], ["Al", 0.0125, 0.9653, 0.8319], ["N", 0.6614, 0.3448, 0.5725], ["O", 0.6584, 0.8661, 0.9651], ["Ba", 0.1346, 0.6137, 0.9278], ["Ba", 0.022, 0.4673, 0.7912], ["Al", 0.8317, 0.0095, 0.8849], ["O", 0.3404, 0.8088, 0.7326], ["N", 0.9479, 0.952, 0.9654], ["N", 0.3821, 0.1117, 0.6856], ["O", 0.0214, 0.796, 0.9239], ["Ba", 0.6519, 0.4805, 0.7471], ["Al", 0.8072, 0.3186, 0.9511], ["Ba", 0.9722, 0.7935, 0.7829], ["O", 0.2962, 0.5607, 0.7854], ["O", 0.501, 0.5007, 0.5708], ["N", 0.9157, 0.503, 0.7509], ["O", 0.8197, 0.1903, 0.5752], ["Al", 0.1693, 0.1937, 0.587], ["O", 0.9349, 0.9755, 0.8618], ["Al", 0.0829, 0.6763, 0.5807], ["O", 0.3921, 0.0831, 0.7398], ["Ba", 0.2135, 0.1949, 0.7272], ["Ba", 0.2229, 0.1276, 0.879], ["N", 0.1352, 0.3297, 0.6062], ["Ba", 0.9834, 0.7884, 0.6309], ["Ba", 0.4311, 0.9121, 0.6605], ["O", 0.8493, 0.6101, 0.6955], ["O", 0.28, 0.4819, 0.7299], ["N", 0.7102, 0.3196, 0.8675], ["Al", 0.9162, 0.7666, 0.713], ["O", 0.2218, 0.8755, 0.7731], ["N", 0.8313, 0.1703, 0.9604], ["Al", 0.9606, 0.1296, 0.7759], ["O", 0.7852, 0.353, 0.9185], ["O", 0.2093, 0.3635, 0.9645], ["Al", 0.651, 0.3465, 0.629], ["O", 0.4682, 0.2632, 0.9018], ["Ba", 0.42, 0.2505, 0.9472], ["Al", 0.4967, 0.35, 0.583], ["Ba", 0.652, 0.6562, 0.6656], ["N", 0.9129, 0.6788, 0.574], ["O", 0.8312, 0.8601, 0.7015], ["N", 0.509, 0.5102, 0.963], ["N", 0.9091, 0.2023, 0.8819], ["O", 0.6226, 0.8087, 0.5704], ["N", 0.0083, 0.4833, 0.5728], ["Al", 0.2034, 0.9143, 0.9324], ["O", 0.3335, 0.6626, 0.9656], ["Ba", 0.8131, 0.2373, 0.7358], ["O", 0.2262, 0.8103, 0.5647]]}, "structure_after_r2scan": {"lattice_angstrom": [[9.567, 5.524, 0.0], [-9.567, 5.524, 0.0], [0.0, 0.0, 52.498]], "sites_fractional": [["Ga", 0.004, 0.4945, 0.535], ["Ga", 0.173, 0.8385, 0.5333], ["Ga", 0.006, 0.0237, 0.534], ["Ga", 0.1552, 0.3149, 0.5329], ["Ga", 0.3261, 0.6676, 0.5266], ["Ga", 0.3319, 0.1694, 0.5356], ["Ga", 0.505, 0.5011, 0.5358], ["Ga", 0.6564, 0.8231, 0.5368], ["Ga", 0.5018, 0.0041, 0.5354], ["Ga", 0.6676, 0.3398, 0.5351], ["Ga", 0.8513, 0.6719, 0.5387], ["Ga", 0.8327, 0.1681, 0.5353], ["N", 0.1599, 0.6654, 0.5198], ["N", 0.3386, 0.0058, 0.5223], ["N", 0.1751, 0.1672, 0.5186], ["N", 0.3295, 0.497, 0.5244], ["N", 0.4972, 0.8344, 0.522], ["N", 0.5005, 0.3355, 0.5222], ["N", 0.6745, 0.666, 0.5242], ["N", 0.8234, 0.9956, 0.5237], ["N", 0.6686, 0.1711, 0.5227], ["N", 0.8389, 0.5019, 0.5229], ["N", 0.0054, 0.8467, 0.5243], ["N", 0.9966, 0.3285, 0.5208], ["Ga", 0.1632, 0.6661, 0.4834], ["Ga", 0.3346, 0.0019, 0.4854], ["Ga", 0.1681, 0.1659, 0.4833], ["Ga", 0.3332, 0.4969, 0.485], ["Ga", 0.5026, 0.8366, 0.4846], ["Ga", 0.4998, 0.3328, 0.4855], ["Ga", 0.6691, 0.6666, 0.4865], ["Ga", 0.8317, 0.9996, 0.4858], ["Ga", 0.6675, 0.1682, 0.4856], ["Ga", 0.8337, 0.5004, 0.4859], ["Ga", 0.9997, 0.835, 0.4862], ["Ga", 0.9987, 0.3328, 0.4845], ["N", 0.0, 0.5, 0.4728], ["N", 0.1667, 0.8333, 0.4728], ["N", 0.0, 0.0, 0.4728], ["N", 0.1667, 0.3333, 0.4728], ["N", 0.3333, 0.6667, 0.4728], ["N", 0.3333, 0.1667, 0.4728], ["N", 0.5, 0.5, 0.4728], ["N", 0.6667, 0.8333, 0.4728], ["N", 0.5, 0.0, 0.4728], ["N", 0.6667, 0.3333, 0.4728], ["N", 0.8333, 0.6667, 0.4728], ["N", 0.8333, 0.1667, 0.4728], ["Ga", 0.0, 0.5, 0.4355], ["Ga", 0.1667, 0.8333, 0.4355], ["Ga", 0.0, 0.0, 0.4355], ["Ga", 0.1667, 0.3333, 0.4355], ["Ga", 0.3333, 0.6667, 0.4355], ["Ga", 0.3333, 0.1667, 0.4355], ["Ga", 0.5, 0.5, 0.4355], ["Ga", 0.6667, 0.8333, 0.4355], ["Ga", 0.5, 0.0, 0.4355], ["Ga", 0.6667, 0.3333, 0.4355], ["Ga", 0.8333, 0.6667, 0.4355], ["Ga", 0.8333, 0.1667, 0.4355], ["N", 0.1667, 0.6667, 0.4233], ["N", 0.3333, 1.0, 0.4233], ["N", 0.1667, 0.1667, 0.4233], ["N", 0.3333, 0.5, 0.4233], ["N", 0.5, 0.8333, 0.4233], ["N", 0.5, 0.3333, 0.4233], ["N", 0.6667, 0.6667, 0.4233], ["N", 0.8333, 1.0, 0.4233], ["N", 0.6667, 0.1667, 0.4233], ["N", 0.8333, 0.5, 0.4233], ["N", 0.0, 0.8333, 0.4233], ["N", 1.0, 0.3333, 0.4233], ["Ga", 0.1667, 0.6667, 0.386], ["Ga", 0.3333, 1.0, 0.386], ["Ga", 0.1667, 0.1667, 0.386], ["Ga", 0.3333, 0.5, 0.386], ["Ga", 0.5, 0.8333, 0.386], ["Ga", 0.5, 0.3333, 0.386], ["Ga", 0.6667, 0.6667, 0.386], ["Ga", 0.8333, 1.0, 0.386], ["Ga", 0.6667, 0.1667, 0.386], ["Ga", 0.8333, 0.5, 0.386], ["Ga", 0.0, 0.8333, 0.386], ["Ga", 1.0, 0.3333, 0.386], ["N", 0.0, 0.5, 0.3738], ["N", 0.1667, 0.8333, 0.3738], ["N", 0.0, 0.0, 0.3738], ["N", 0.1667, 0.3333, 0.3738], ["N", 0.3333, 0.6667, 0.3738], ["N", 0.3333, 0.1667, 0.3738], ["N", 0.5, 0.5, 0.3738], ["N", 0.6667, 0.8333, 0.3738], ["N", 0.5, 0.0, 0.3738], ["N", 0.6667, 0.3333, 0.3738], ["N", 0.8333, 0.6667, 0.3738], ["N", 0.8333, 0.1667, 0.3738], ["Ga", 0.0, 0.5, 0.3366], ["Ga", 0.1667, 0.8333, 0.3366], ["Ga", 0.0, 0.0, 0.3366], ["Ga", 0.1667, 0.3333, 0.3366], ["Ga", 0.3333, 0.6667, 0.3366], ["Ga", 0.3333, 0.1667, 0.3366], ["Ga", 0.5, 0.5, 0.3366], ["Ga", 0.6667, 0.8333, 0.3366], ["Ga", 0.5, 0.0, 0.3366], ["Ga", 0.6667, 0.3333, 0.3366], ["Ga", 0.8333, 0.6667, 0.3366], ["Ga", 0.8333, 0.1667, 0.3366], ["N", 0.1667, 0.6667, 0.3244], ["N", 0.3333, 1.0, 0.3244], ["N", 0.1667, 0.1667, 0.3244], ["N", 0.3333, 0.5, 0.3244], ["N", 0.5, 0.8333, 0.3244], ["N", 0.5, 0.3333, 0.3244], ["N", 0.6667, 0.6667, 0.3244], ["N", 0.8333, 1.0, 0.3244], ["N", 0.6667, 0.1667, 0.3244], ["N", 0.8333, 0.5, 0.3244], ["N", 0.0, 0.8333, 0.3244], ["N", 1.0, 0.3333, 0.3244], ["H", 0.3333, 1.0, 0.3049], ["H", 0.1667, 0.1667, 0.3049], ["H", 0.3333, 0.5, 0.3049], ["H", 0.5, 0.8333, 0.3049], ["H", 0.6667, 0.6667, 0.3049], ["H", 0.6667, 0.1667, 0.3049], ["H", 0.8333, 0.5, 0.3049], ["H", 0.0, 0.8333, 0.3049], ["H", 1.0, 0.3333, 0.3049], ["Ga", 0.9944, 0.4949, 0.9969], ["Ga", 0.1741, 0.8368, 0.9975], ["Ga", 0.9922, 0.9901, 0.9986], ["Ga", 0.1691, 0.3354, 0.9984], ["Ga", 0.3292, 0.6623, 0.9989], ["Ga", 0.3308, 0.1663, 0.0091], ["Ga", 0.5003, 0.5017, 0.997], ["Ga", 0.6655, 0.8358, 0.9992], ["Ga", 0.5045, 0.9996, 0.006], ["Ga", 0.6645, 0.3299, 0.9998], ["Ga", 0.838, 0.6754, 0.0054], ["Ga", 0.838, 0.1637, 0.9965], ["N", 0.1614, 0.6643, 0.0103], ["N", 0.3366, 0.0004, 0.0135], ["N", 0.1607, 0.1625, 0.0117], ["N", 0.3345, 0.4994, 0.0126], ["N", 0.4946, 0.8287, 0.0128], ["N", 0.501, 0.3339, 0.0126], ["N", 0.6669, 0.6693, 0.012], ["N", 0.8316, 0.0003, 0.0128], ["N", 0.6715, 0.1673, 0.0123], ["N", 0.8305, 0.5007, 0.0115], ["N", 0.0106, 0.8347, 0.013], ["N", 0.0008, 0.3334, 0.0109], ["Ga", 0.1653, 0.6655, 0.048], ["Ga", 0.3325, 0.9974, 0.0511], ["Ga", 0.1619, 0.1666, 0.0497], ["Ga", 0.3332, 0.4998, 0.0489], ["Ga", 0.4991, 0.8303, 0.0499], ["Ga", 0.5032, 0.3371, 0.05], ["Ga", 0.665, 0.6671, 0.0494], ["Ga", 0.8326, 0.0008, 0.049], ["Ga", 0.6699, 0.1681, 0.0497], ["Ga", 0.8343, 0.4996, 0.0493], ["Ga", 0.0029, 0.8352, 0.0499], ["Ga", 0.9999, 0.3333, 0.0481], ["N", 0.0, 0.5, 0.0617], ["N", 0.1667, 0.8333, 0.0617], ["N", 0.0, 0.0, 0.0617], ["N", 0.1667, 0.3333, 0.0617], ["N", 0.3333, 0.6667, 0.0617], ["N", 0.3333, 0.1667, 0.0617], ["N", 0.5, 0.5, 0.0617], ["N", 0.6667, 0.8333, 0.0617], ["N", 0.5, 0.0, 0.0617], ["N", 0.6667, 0.3333, 0.0617], ["N", 0.8333, 0.6667, 0.0617], ["N", 0.8333, 0.1667, 0.0617], ["Ga", 0.0, 0.5, 0.0989], ["Ga", 0.1667, 0.8333, 0.0989], ["Ga", 0.0, 0.0, 0.0989], ["Ga", 0.1667, 0.3333, 0.0989], ["Ga", 0.3333, 0.6667, 0.0989], ["Ga", 0.3333, 0.1667, 0.0989], ["Ga", 0.5, 0.5, 0.0989], ["Ga", 0.6667, 0.8333, 0.0989], ["Ga", 0.5, 0.0, 0.0989], ["Ga", 0.6667, 0.3333, 0.0989], ["Ga", 0.8333, 0.6667, 0.0989], ["Ga", 0.8333, 0.1667, 0.0989], ["N", 0.1667, 0.6667, 0.1111], ["N", 0.3333, 1.0, 0.1111], ["N", 0.1667, 0.1667, 0.1111], ["N", 0.3333, 0.5, 0.1111], ["N", 0.5, 0.8333, 0.1111], ["N", 0.5, 0.3333, 0.1111], ["N", 0.6667, 0.6667, 0.1111], ["N", 0.8333, 1.0, 0.1111], ["N", 0.6667, 0.1667, 0.1111], ["N", 0.8333, 0.5, 0.1111], ["N", 0.0, 0.8333, 0.1111], ["N", 1.0, 0.3333, 0.1111], ["Ga", 0.1667, 0.6667, 0.1484], ["Ga", 0.3333, 1.0, 0.1484], ["Ga", 0.1667, 0.1667, 0.1484], ["Ga", 0.3333, 0.5, 0.1484], ["Ga", 0.5, 0.8333, 0.1484], ["Ga", 0.5, 0.3333, 0.1484], ["Ga", 0.6667, 0.6667, 0.1484], ["Ga", 0.8333, 1.0, 0.1484], ["Ga", 0.6667, 0.1667, 0.1484], ["Ga", 0.8333, 0.5, 0.1484], ["Ga", 0.0, 0.8333, 0.1484], ["Ga", 1.0, 0.3333, 0.1484], ["N", 0.0, 0.5, 0.1606], ["N", 0.1667, 0.8333, 0.1606], ["N", 0.0, 0.0, 0.1606], ["N", 0.1667, 0.3333, 0.1606], ["N", 0.3333, 0.6667, 0.1606], ["N", 0.3333, 0.1667, 0.1606], ["N", 0.5, 0.5, 0.1606], ["N", 0.6667, 0.8333, 0.1606], ["N", 0.5, 0.0, 0.1606], ["N", 0.6667, 0.3333, 0.1606], ["N", 0.8333, 0.6667, 0.1606], ["N", 0.8333, 0.1667, 0.1606], ["Ga", 0.0, 0.5, 0.1979], ["Ga", 0.1667, 0.8333, 0.1979], ["Ga", 0.0, 0.0, 0.1979], ["Ga", 0.1667, 0.3333, 0.1979], ["Ga", 0.3333, 0.6667, 0.1979], ["Ga", 0.3333, 0.1667, 0.1979], ["Ga", 0.5, 0.5, 0.1979], ["Ga", 0.6667, 0.8333, 0.1979], ["Ga", 0.5, 0.0, 0.1979], ["Ga", 0.6667, 0.3333, 0.1979], ["Ga", 0.8333, 0.6667, 0.1979], ["Ga", 0.8333, 0.1667, 0.1979], ["N", 0.1667, 0.6667, 0.2101], ["N", 0.3333, 1.0, 0.2101], ["N", 0.1667, 0.1667, 0.2101], ["N", 0.3333, 0.5, 0.2101], ["N", 0.5, 0.8333, 0.2101], ["N", 0.5, 0.3333, 0.2101], ["N", 0.6667, 0.6667, 0.2101], ["N", 0.8333, 1.0, 0.2101], ["N", 0.6667, 0.1667, 0.2101], ["N", 0.8333, 0.5, 0.2101], ["N", 0.0, 0.8333, 0.2101], ["N", 1.0, 0.3333, 0.2101], ["H", 0.3333, 1.0, 0.2295], ["H", 0.1667, 0.1667, 0.2295], ["H", 0.3333, 0.5, 0.2295], ["H", 0.5, 0.8333, 0.2295], ["H", 0.6667, 0.6667, 0.2295], ["H", 0.6667, 0.1667, 0.2295], ["H", 0.8333, 0.5, 0.2295], ["H", 0.0, 0.8333, 0.2295], ["H", 1.0, 0.3333, 0.2295], ["N", 0.7883, 0.4912, 0.6224], ["Ba", 0.3547, 0.5941, 0.5888], ["N", 0.9481, 0.9777, 0.803], ["O", 0.286, 0.845, 0.9122], ["N", 0.384, 0.3463, 0.6881], ["Ba", 0.882, 0.5926, 0.8669], ["Ba", 0.4764, 0.9875, 0.8652], ["Al", 0.6153, 0.3175, 0.894], ["O", 0.7462, 0.8376, 0.6403], ["O", 0.4726, 0.3123, 0.6171], ["O", 0.3568, 0.2988, 0.7657], ["N", 0.8403, 0.9343, 0.9196], ["Al", 0.0431, 0.3058, 0.8642], ["Ba", 0.7404, 0.5706, 0.9405], ["N", 0.415, 0.6438, 0.6889], ["Ba", 0.0685, 0.2314, 0.9214], ["O", 0.5766, 0.7753, 0.7391], ["Al", 0.457, 0.7668, 0.7157], ["O", 0.8759, 0.3264, 0.6826], ["O", 0.634, 0.1745, 0.6167], ["O", 0.3256, 0.5273, 0.9205], ["O", 0.0755, 0.8117, 0.7176], ["Ba", 0.2236, 0.2165, 0.6454], ["O", 0.5273, 0.0342, 0.57], ["Ba", 0.8303, 0.9993, 0.6751], ["O", 0.9259, 0.7259, 0.8292], ["N", 0.3153, 0.183, 0.5713], ["O", 0.6544, 0.3033, 0.9652], ["Ba", 0.3371, 0.0345, 0.7969], ["O", 0.0007, 0.43, 0.8813], ["Al", 0.2505, 0.3749, 0.7619], ["Al", 0.8065, 0.9791, 0.9525], ["Al", 0.2236, 0.8372, 0.7403], ["N", 0.5903, 0.2382, 0.7099], ["Al", 0.3518, 0.4727, 0.7022], ["O", 0.1459, 0.6937, 0.6123], ["N", 0.2115, 0.3149, 0.8694], ["Al", 0.7392, 0.3586, 0.6891], ["Ba", 0.3229, 0.9881, 0.5998], ["O", 0.6118, 0.3232, 0.663], ["Ba", 0.5012, 0.8199, 0.9257], ["O", 0.0784, 0.2272, 0.7662], ["Al", 0.7817, 0.5056, 0.5886], ["Ba", 0.0581, 0.5158, 0.7153], ["Al", 0.3471, 0.5053, 0.953], ["O", 0.061, 0.9927, 0.6749], ["Al", 0.973, 0.9043, 0.9343], ["O", 0.879, 0.9752, 0.7452], ["O", 0.4705, 0.9389, 0.8179], ["Ba", 0.4432, 0.5232, 0.8801], ["Al", 0.8242, 0.2766, 0.8864], ["O", 0.7872, 0.68, 0.7427], ["Al", 0.0166, 0.3111, 0.5798], ["O", 0.1738, 0.0052, 0.8343], ["Al", 0.7476, 0.8123, 0.734], ["Ba", 0.4118, 0.753, 0.7812], ["O", 1.0, 0.2936, 0.8317], ["Al", 0.4593, 0.0502, 0.7106], ["Ba", 0.7658, 0.0531, 0.8284], ["O", 0.5313, 0.9416, 0.7035], ["O", 0.6232, 0.8761, 0.8799], ["O", 0.6571, 0.4936, 0.8961], ["Al", 0.1541, 0.9091, 0.6841], ["Ba", 0.1922, 0.2512, 0.8169], ["O", 0.0961, 0.0293, 0.6078], ["O", 0.2363, 0.8922, 0.9651], ["Ba", 0.9992, 0.4636, 0.6383], ["Al", 0.4646, 0.2396, 0.6853], ["N", 0.0448, 0.1761, 0.5606], ["Al", 0.6621, 0.1878, 0.5835], ["O", 0.943, 0.4633, 0.9628], ["O", 0.1557, 0.027, 0.9281], ["O", 0.8074, 0.1261, 0.7818], ["O", 0.1281, 0.7638, 0.6666], ["Ba", 0.8034, 0.9573, 0.5968], ["Al", 0.9831, 0.9079, 0.8324], ["N", 0.6506, 0.3432, 0.5721], ["O", 0.6413, 0.8621, 0.9659], ["Ba", 0.1132, 0.5761, 0.9233], ["Ba", 0.9885, 0.4057, 0.7901], ["Al", 0.8099, 0.9634, 0.8854], ["O", 0.3007, 0.7399, 0.7308], ["N", 0.9282, 0.9255, 0.9668], ["N", 0.3421, 0.0435, 0.6841], ["O", 0.0036, 0.7603, 0.9283], ["Ba", 0.6198, 0.4094, 0.747], ["Al", 0.7993, 0.298, 0.9508], ["Ba", 0.937, 0.7373, 0.7826], ["O", 0.2646, 0.4957, 0.7846], ["O", 0.4909, 0.4859, 0.5711], ["N", 0.8699, 0.4237, 0.7492], ["O", 0.8239, 0.2021, 0.5732], ["Al", 0.158, 0.1762, 0.5869], ["O", 0.9088, 0.9235, 0.8621], ["Al", 0.0772, 0.6591, 0.5809], ["O", 0.355, 0.0131, 0.7385], ["Ba", 0.1845, 0.1298, 0.7279], ["Ba", 0.2038, 0.0855, 0.8788], ["N", 0.134, 0.3177, 0.6062], ["Ba", 0.9676, 0.7852, 0.631], ["Ba", 0.3781, 0.83, 0.6604], ["O", 0.8106, 0.5437, 0.6959], ["O", 0.2437, 0.4148, 0.7289], ["N", 0.6791, 0.2624, 0.8677], ["Al", 0.8787, 0.6998, 0.7133], ["O", 0.1848, 0.8051, 0.7723], ["N", 0.8326, 0.1571, 0.9603], ["Al", 0.926, 0.0655, 0.7757], ["O", 0.7749, 0.3228, 0.9179], ["O", 0.1998, 0.3431, 0.964], ["Al", 0.6298, 0.323, 0.6294], ["O", 0.447, 0.2095, 0.9048], ["Ba", 0.3958, 0.2191, 0.9486], ["Al", 0.477, 0.3304, 0.5831], ["Ba", 0.6265, 0.5957, 0.6647], ["N", 0.9081, 0.6631, 0.5731], ["O", 0.7935, 0.7924, 0.7015], ["N", 0.5006, 0.4948, 0.9621], ["N", 0.8889, 0.1561, 0.8821], ["O", 0.611, 0.7964, 0.5703], ["N", 0.0617, 0.4906, 0.5694], ["Al", 0.1882, 0.8834, 0.9329], ["O", 0.3212, 0.6426, 0.9646], ["Ba", 0.7718, 0.1668, 0.7365], ["O", 0.213, 0.8072, 0.5655]]}, "definitions": "The barrier for holes is the channel's valence edge less the insulator's, and that for electrons is the insulator's conduction edge less the channel's. By our own rule, the glass's valence edge passes over one filled level for every 20 anions, which in oxides usually puts it 0.2 to 0.7 eV under the highest, and with nitrogen can put it further. Its conduction edge passes over up to as many empty levels that are spread over fewer than ten atoms.", "run_times": ["r²SCAN and HSE06 on the channel's crystal (4 atoms): 11 s on 16 vCPUs (Intel Xeon).", "melt, quench and vibrations of the glass with PET-MAD, 6 runs (108 atoms): 1,152 to 2,392 s each on 4 vCPUs (AMD EPYC, Intel Xeon).", "r²SCAN relaxation of the glass in the DFT code, 6 runs (108 atoms): 239 to 1,113 s each on 16 vCPUs (AMD EPYC, Intel Xeon).", "levels of the glass in the DFT code, once with HSE06 and twice with dielectric-dependent PBE0, 6 runs (108 atoms): 240 to 511 s each on 16 vCPUs (AMD EPYC, Intel Xeon).", "melt and quench of the insulator on the channel with PET-MAD, 10 runs (293 atoms): 1,005 to 2,079 s each on 16 vCPUs (AMD EPYC, Intel Xeon).", "r²SCAN relaxation of the stack in the DFT code, 10 runs (383 atoms): 418 to 1,424 s each on 16 vCPUs (AMD EPYC, Intel Xeon)."]}